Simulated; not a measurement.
{"formula": "MnPd3Al2", "space_group": "P4/mmm", "property": "relaxed structure and formation energy", "method": {"name": "r²SCAN", "program": "dft", "known_error": "On magnetic metals in our tests, it missed measured formation enthalpies by 0.08 eV per atom and volumes by 2% on average. Its competing phases and elements may have used any of our builds. Put on one zero, their energies agreed within 0.13 meV per atom in nine of ten, but about one magnetic run in fifty ended in another state."}, "notes": ["A learned potential took the relaxation's first steps, and DFT finished it. No distortion of lower symmetry was looked for, except any that an order of spins or orbitals brings, so the crystal may be unstable against one.", "The hull is built from a list of measured and predicted phases of these elements, in the same method. Most of those were relaxed by a learned potential and then loosely by DFT, which in a few left the potential's cell as it was.", "In our tests the cohesive energies of 22 transition metals missed by 0.4 eV per atom on average, and a compound carries its elements' errors in proportion.", "The states at the Fermi level are averaged over about 0.1 eV.", "A label such as Pd1 counts that element's sites, in the structure's order.", "The formation energy is relative to antiferromagnetic δ-Mn (lower in r²SCAN than its usual form), fcc Pd (ferromagnetic in r²SCAN, unlike the real metal; the moments lower that metal by about 10 meV per Pd atom) and fcc Al.", "Our list of phases has no other structure of this formula, so none was compared.", "r²SCAN can give a metal moments that are too large, or that the real one lacks, and can choose the wrong order."], "values": {"formation_energy_eV_per_atom": -0.781, "energy_above_hull_meV_per_atom": 18, "cohesive_energy_eV_per_atom": 4.57, "band_gap_eV": 0.0, "states_at_fermi_level_per_eV_per_atom": 0.34, "unenhanced_sommerfeld_coefficient_mJ_per_K2_per_mol_of_atoms": 0.8, "density_g_per_cm3": 8.18, "volume_Å3_per_atom": 14.48, "magnetic_order": "antiferromagnetic", "kind_of_order_is_decided_in_this_method": true, "net_moment_μB_per_formula_unit": 0.0, "dimensions_of_bonding": 3, "is_polar": false, "nearest_neighbours_Å": {"Pd–Al": 2.59, "Mn–Pd": 2.76}, "neighbours": {"Mn": "8 Pd at 2.76 Å and 4 Mn at 3.00 Å", "Pd1": "8 Al at 2.64 Å and 6 Pd (4 at 3.00 and 2 at 3.06 Å)", "Pd2": "4 Al at 2.59 Å, 4 Mn at 2.76 Å and 5 Pd (4 at 3.00 and 1 at 3.06 Å)", "Al": "8 Pd (4 at 2.59 and 4 at 2.64 Å) and 4 Al at 3.00 Å"}, "shortest_distances_of_other_pairs_Å": {"Mn–Al": 3.26}, "lowest_mixture_of_other_formulas": [{"formula": "PdAl", "space_group": "P2_13", "share_of_atoms": 0.667, "formation_energy_eV_per_atom": -0.926, "structure_is_from": "the Materials Project"}, {"formula": "MnPd", "space_group": "P4/mmm", "share_of_atoms": 0.333, "formation_energy_eV_per_atom": -0.544, "structure_is_from": "the Materials Project"}], "energy_above_that_mixture_meV_per_atom": 18}, "structure": {"cell": {"a": 2.997, "c": 9.672}, "sites": [["Mn", "1a", 0, 0, 0], ["Pd", "1d", 0.5, 0.5, 0.5], ["Pd", "2h", 0.5, 0.5, 0.1831], ["Al", "2g", 0, 0, 0.3369]], "relaxed_in": "r²SCAN", "before_relaxation": {"source": "a calculated one from the Alexandria database", "space_group": "P4/mmm", "cell": {"a": 3.082, "c": 9.308}, "sites": [["Mn", "1a", 0, 0, 0], ["Pd", "1d", 0.5, 0.5, 0.5], ["Pd", "2h", 0.5, 0.5, 0.1771], ["Al", "2g", 0, 0, 0.3335]]}}, "run_times": {"relaxation_and_ground_state": ["The learned potential PET-OMat, first guess at the structure, which DFT may not use (6 atoms): 10 s on 4 vCPUs (Intel Xeon).", "r²SCAN single point, 11 runs (spin-polarised): from 7 s (6 atoms, 128 k-points) to 17 s (12 atoms, 324 k-points, light settings) on 4 vCPUs (AMD EPYC), summing to 2.3 min.", "r²SCAN single point, 5 runs (spin-polarised): from 8 s (12 atoms, 300 k-points, light settings) to 27 s (24 atoms, 192 k-points, light settings) on 16 vCPUs (AMD EPYC), summing to 73 s.", "r²SCAN relaxation, 5 runs (spin-polarised): from 9 s (6 atoms, 432 k-points, 7 steps) to 20 s (12 atoms, 512 k-points, 5 steps) on 16 vCPUs (AMD EPYC), summing to 64 s.", "r²SCAN single point with band energies (12 atoms, 512 k-points, bands at 157 k-points, spin-polarised): 18 s on 16 vCPUs (AMD EPYC).", "Together these used 51 vCPU-minutes."]}}